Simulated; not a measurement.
{"formula": "La6AuZn2", "space_group": "Fmmm", "property": "relaxed structure and formation energy", "method": {"name": "r²SCAN", "program": "dft", "known_error": "On alloys and other crystals with few anions or none in our tests, it missed measured formation enthalpies by 0.05 eV per atom and volumes by 1.5% on average. Its competing phases and elements may have used any of our builds. Put on one zero, their energies agreed within 0.13 meV per atom in nine of ten, but about one magnetic run in fifty ended in another state."}, "notes": ["A learned potential took the relaxation's first steps, and DFT finished it. No distortion of lower symmetry was looked for, except any that an order of spins or orbitals brings, so the crystal may be unstable against one.", "The values with spin–orbit coupling rest on a further run, with no atom moved and the spins started along c. All the others leave it out.", "The hull is built from a list of measured and predicted phases of these elements, in the same method. Most of those were relaxed by a learned potential and then loosely by DFT, which in a few left the potential's cell as it was.", "In our tests the cohesive energies of 22 transition metals missed by 0.4 eV per atom on average, and a compound carries its elements' errors in proportion.", "The states at the Fermi level are averaged over about 0.1 eV.", "A label such as La1 counts that element's sites, in the structure's order.", "The formation energy is relative to double hcp La, fcc Au and hcp Zn.", "Our list of phases has no other structure of this formula, so none was compared.", "r²SCAN can give a metal moments that are too large, or that the real one lacks, and can choose the wrong order."], "caution": "Some of these results are doubtful; see the notes after them.", "structure": {"cell": {"a": 5.408, "b": 12.645, "c": 16.215}, "sites": [["La", "8h", 0, 0.3609, 0], ["La", "16m", 0, 0.1422, 0.1653], ["Au", "4a", 0, 0, 0], ["Zn", "8i", 0, 0, 0.328]], "relaxed_in": "r²SCAN", "before_relaxation": {"source": "a calculated one from the Alexandria database", "space_group": "Fmmm", "cell": {"a": 5.398, "b": 12.562, "c": 16.155}, "sites": [["La", "8h", 0, 0.359, 0], ["La", "16m", 0, 0.1461, 0.1659], ["Au", "4a", 0, 0, 0], ["Zn", "8i", 0, 0, 0.3288]]}}, "values": {"formation_energy_eV_per_atom": -0.344, "energy_above_hull_meV_per_atom": 28, "cohesive_energy_eV_per_atom": 3.67, "band_gap_eV": 0.0, "states_at_fermi_level_per_eV_per_atom": 0.83, "unenhanced_sommerfeld_coefficient_mJ_per_K2_per_mol_of_atoms": 1.96, "density_g_per_cm3": 6.96, "volume_Å3_per_atom": 30.8, "magnetic_order": "ferromagnetic", "kind_of_order_is_decided_in_this_method": false, "net_moment_μB_per_formula_unit": 3.33, "formation_energy_with_spin_orbit_eV_per_atom": -0.35, "band_gap_with_spin_orbit_eV": 0.0, "states_at_fermi_level_with_spin_orbit_per_eV_per_atom": 0.8, "dimensions_of_bonding": 3, "is_polar": false, "nearest_neighbours_Å": {"La–Zn": 3.19, "La–Au": 3.23}, "neighbours": {"La1": "2 Au at 3.23 Å, 2 Zn at 3.30 Å and 9 La at 3.52 to 3.90 Å", "La2": "3 Zn (1 at 3.19 and 2 at 3.25 Å), 1 Au at 3.23 Å and 9 La at 3.60 to 3.87 Å", "Au": "8 La at 3.23 Å [cube]", "Zn": "8 La (2 at 3.19, 4 at 3.25 and 2 at 3.30 Å)"}, "shortest_distances_of_other_pairs_Å": {"Zn–Zn": 3.7, "Au–Zn": 3.88}, "lowest_mixture_of_other_formulas": [{"formula": "La2Zn", "space_group": "I4/mmm", "share_of_atoms": 0.667, "formation_energy_eV_per_atom": -0.242, "structure_is_by_analogy": true}, {"formula": "La2Au", "space_group": "Pnma", "share_of_atoms": 0.333, "formation_energy_eV_per_atom": -0.632, "structure_is_from": "the Materials Project"}], "energy_above_that_mixture_meV_per_atom": 28}, "notes_on_the_results": {"notes": ["The magnetic order is undecided, since the lowest states are too close to rank with confidence."]}, "run_times": {"relaxation_and_ground_state": ["The learned potential PET-MAD, first guess at the structure, which DFT may not use (9 atoms): 12 s on 4 vCPUs (AMD EPYC).", "r²SCAN single point, 6 runs (9 atoms): from 17 s (192 k-points, light settings) to 98 s (192 k-points, spin-polarised, light settings) on 4 vCPUs (AMD EPYC), summing to 4.9 min.", "r²SCAN single point, 17 runs (spin-polarised): from 19 s (9 atoms, 324 k-points) to 81 s (18 atoms, 162 k-points) on 16 vCPUs (AMD EPYC), summing to 15 min.", "r²SCAN relaxation, 2 runs (spin-polarised): 27 s (9 atoms, 160 k-points, 7 steps) and 62 s (18 atoms, 80 k-points, 4 steps) on 16 vCPUs (AMD EPYC).", "r²SCAN single point with band energies (9 atoms, 324 k-points, bands at 147 k-points, spin-polarised): 40 s on 16 vCPUs (AMD EPYC).", "r²SCAN single point with density of states (9 atoms, 81 k-points, 648-point k-mesh for the density of states, spin-polarised): 23 s on 16 vCPUs (AMD EPYC).", "r²SCAN+SOC single point with density of states (9 atoms, 81 k-points, 648-point k-mesh for the density of states): 74 s on 16 vCPUs (AMD EPYC).", "Together these used 5.4 vCPU-hours."]}}